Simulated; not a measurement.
{"formula": "MgZrAu2", "space_group": "Fm-3m", "property": "Mössbauer parameters", "of": {"nucleus": "197Au"}, "method": {"name": "r²SCAN", "program": "dft", "known_error": "In our tests on ten salts, and no alloy, its splittings missed the measured ones by 0.4 mm/s on average, and by as much where they were small."}, "notes": ["The parameters are for atoms at rest. They are calculated with harder PAW data than usual. Velocities are for the γ ray of 77.3 keV.", "The line was fitted to shifts from −1.47 to +2.45 mm/s, so one outside that range may be further off.", "The values leave out spin–orbit coupling."], "structure": {"cell": {"a": 6.691}, "sites": [["Mg", "4a", 0, 0, 0], ["Zr", "4b", 0.5, 0.5, 0.5], ["Au", "8c", 0.25, 0.25, 0.25]], "relaxed_in": "r²SCAN", "starting_structure": "a calculated one from the Alexandria database"}, "values": {"sites": {"Au": {"isomer_shift_mm_per_s": null, "quadrupole_splitting_mm_per_s": 0}}}, "ground_state": {"method": "r²SCAN", "program": "dft", "energy_above_hull_meV_per_atom": 0, "magnetic_order": "none"}, "notes_on_the_results": {"notes": ["At Au the isomer shift comes out as +5.25 mm/s.", "By Löwdin's projections, Au's d orbitals hold 9.65 electrons. These counts move charge from anions to cations, so they compare only between sites with like neighbours, and to about 0.03 electron.", "The isomer shift is against a source in Pt, from the density at the nucleus by a straight line that is fitted to the measured shifts of 12 sites. It misses those by nearly a fifth of their range, so the shift isn't given as a value."]}, "run_times": {"this_property": ["r²SCAN single point with electric field gradients, 2 runs (4 atoms, 800 eV cutoff): 24 s (17×17×17 k-mesh) and 41 s (24×24×24 k-mesh) on 4 vCPUs (AMD EPYC).", "r²SCAN single point (4 atoms, 14×14×14 k-mesh): 10 s on 4 vCPUs (AMD EPYC).", "Together these used 5.0 vCPU-minutes."]}}